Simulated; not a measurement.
{"formula": "Sr2Zn4GaAl3", "space_group": "P-4m2", "property": "Bader charges", "method": {"name": "r²SCAN, with Bader's analysis of the density", "program": "our DFT code", "known_error": "In our tests on over 100 crystals, our DFT code's and VASP's mean charges of an element differed by 0.01 e in the median, and by about 0.3 e at most, in perchlorates, where our DFT code's match a calculation with all the electrons."}, "notes": ["Sites are numbered by element in the order of the structure's list, and are given only where an element's atoms differ by 0.05 e or more.", "A Bader charge is not an oxidation state: in a salt it's usually smaller, and in an alloy it also counts how the atoms share the space.", "Our own script averages the atoms' charges, and gives any maximum of the density on a bond between two like atoms of a non-metal or metalloid to those atoms.", "Electrons between the atoms, as in an electride, count as an atom's unless the density has a maximum there."], "values": {"mean_charges_e": {"Sr": 1.34, "Zn": -0.94, "Ga": -0.39, "Al": 0.49}, "charges_of_unlike_sites_e": {"Zn1": -0.88, "Zn2": -0.88, "Zn3": -1.0, "Al1": 0.56, "Al2": 0.46}, "mean_basin_volumes_Å3": {"Sr": 19.1, "Zn": 23.3, "Ga": 22.0, "Al": 17.4}}, "structure": {"cell": {"a": 4.324, "c": 10.996}, "sites": [["Sr", "2g", 0, 0.5, 0.2495], ["Zn", "1a", 0, 0, 0], ["Zn", "1b", 0.5, 0.5, 0], ["Zn", "2g", 0, 0.5, 0.6355], ["Ga", "1c", 0.5, 0.5, 0.5], ["Al", "1d", 0, 0, 0.5], ["Al", "2g", 0, 0.5, 0.8707]], "relaxed_in": "r²SCAN", "starting_structure": "a calculated one from the Alexandria database"}, "ground_state": {"method": "r²SCAN", "program": "our DFT code", "energy_above_hull_meV_per_atom": 52, "magnetic_order": "none"}, "run_times": {"this_property": ["Our DFT code, r²SCAN single point with Bader charges (10 atoms, 432 k-points): 34 s on 4 vCPUs (AMD EPYC)."]}}